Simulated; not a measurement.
{"fragment": "O", "formula": "O", "covered_by": "CO*, 10 in the cell, or 9.1 a nm²", "face": "Ir(211)", "about": "Part of a network of reactions for the thermal atomic layer deposition of Ir on itself. The slab was cut from the crystal at rev-vdW-DF2's lattice (a = 3.859 Å), and is 8.5 Å thick, with its lowest 50% of atoms held. It has (111) terraces three atoms wide, between (100) steps. In rev-vdW-DF2's tests of this slab with Cl, CO and an adatom, a finer k-mesh than the energies' moved an energy of adsorption by up to 0.008 eV (0.4%), a wider cell (where the site was the same) by 0.009 eV (0.5%), and more held layers by 0.02 eV (1.2%), where the percentages are of those energies' mean size.", "method": "Plane-wave PAW DFT in our DFT code. rev-vdW-DF2 made the structures and vibrations, from starts that learned potentials proposed, and r²SCAN+rVV10, optB88-vdW and RPBE are single points on those structures. optB88-vdW is close kin to rev-vdW-DF2, so their agreement shows little. RPBE has no dispersion, so it binds large fragments too weakly, to the slab and to each other. A star marks what is adsorbed. Energies are electronic, with no zero-point energy unless they say so. PET-MAD ran with D3 dispersion. The slab is Ir72, with its lowest 36 atoms held, in a cell of 1.09 nm² by 25 Å, with a dipole correction. Its k-mesh is 2×2 shifted for structures and 3×3 shifted for energies, which are extrapolated from a Gaussian smearing of 0.2 eV. Each energy had a search for lower electronic states. rev-vdW-DF2's also tested for a magnet, and the other methods have spin only where it found one. In a bond or a structure the slab's atoms are marked (s) and the layer's (l), and z is from the slab's highest atom under the layer alone. Atoms count as bonded within 1.22 times the sum of their covalent radii plus 0.1 Å, and hollows of different stacking aren't told apart. Wavenumbers are with the slab held still, so by the reduced mass the stretch of a bond to one of its atoms is too low, by up to about half where that atom is much the lighter. The layer is held still too, so the stretch of a heavy atom's bond to one of its light atoms can be several times too low. The layer's copies are spectators, and whatever the equation names is added to them. Every structure has that same count, which stay whole on the slab but are arranged anew, and its energy is taken against the layer alone, as its own search arranged it, which needn't be the lowest way. What is added can squeeze the spectators into the rest of a small cell, which can cost more than on a wide face at this coverage. Only a metal atom that is added, bare or in a complex, may bond to spectators, and not if one of its ligands is their like. Any other bond to one counts as another species, and so as another step. Whether such a layer would form, or last at a process's temperature, isn't tested here.", "the_layer_alone_in_rev-vdW-DF2": {"copies_by_their_bonds": {"C to 1 Ir": 10}}, "known_errors": ["Against 9 binding energies of H, O and small molecules on Ru, Rh and Ir, derived from measurements, the mean absolute error was 0.33 eV (29% of the mean size) in rev-vdW-DF2, 0.49 (43%) in r²SCAN+rVV10, 0.33 (29%) in optB88-vdW and 0.29 (25%) in RPBE. In rev-vdW-DF2, all of them were too strong. RPBE's error is mostly that of NH₃ and two alkanes, which it binds too weakly or not at all. In rev-vdW-DF2, 7 differences between them of over 0.2 eV (0.61 on average) were 25% off, and 100% had the right sign. So rev-vdW-DF2 missed our pass mark (0.2 eV and 25%, with differences under 50% off and 85% right in sign). Trends between faces are barely tested. No measured case had a halogen, a precursor or a large ligand, or was on Mo or a compound.", "That check is of clean faces. Among spectators only two values were checked, water's binding among O on Ru and CO's barrier to burning among O on Rh (with 0.44 of a layer, against the measured 0.5), and the mean absolute error was 0.18 eV (20% of the mean size) in rev-vdW-DF2, 0.33 (37%) in r²SCAN+rVV10, 0.18 (21%) in optB88-vdW and 0.27 (30%) in RPBE. These are too few for a pass.", "A lower arrangement may exist. A fragment that is no step's reactant has seldom had such a start.", "Of 161 random states and tops on covered faces, a search twice as long from another seed found one lower by over 0.1 eV for 29 (18%), by 1.12 eV at most, and only a higher one for 25. It found one for 1 of the 2 that had none.", "In 14 random cases with no spin in the narrower cells, VASP's r²SCAN+rVV10 gave the saddles' heights over their two ends within 0.008 eV of this program's on average (1.0% of their mean size), and 0.04 eV at worst."], "search": "The learned potential PET-MAD relaxed 68 starts, and then 32 changes to the lowest. Some were set aside, as it bonded to a spectator (8 starts); a spectator rose out of contact with the slab (3 starts). Another learned potential relaxed the lowest again. DFT relaxed 5 of the proposed structures.", "reaction": "H2O(g) → O* + H2(g)", "its_energy_eV": {"covered": {"rev-vdW-DF2": 1.02, "r²SCAN+rVV10": 1.05, "optB88-vdW": 0.97, "RPBE": 1.72, "range": "0.75 eV, 63% of their mean size (0.08 eV without RPBE)", "signs": "agree"}, "clean": {"rev-vdW-DF2": -0.2, "r²SCAN+rVV10": -0.23, "optB88-vdW": -0.26, "RPBE": 0.08}}, "rise_from_the_clean_face_eV": {"rev-vdW-DF2": 1.23, "r²SCAN+rVV10": 1.27, "optB88-vdW": 1.22, "RPBE": 1.64, "range": "0.42 eV, 31% of their mean size (0.05 eV without RPBE)", "signs": "agree"}, "in_rev-vdW-DF2": {"bonded": "O to 2 Ir", "bonded_on_the_clean_face": "O to 2 Ir", "bonds_to_the_slab_Å": {"O1–Ir(s)": [1.92, 1.92]}, "bader_charge_e": -0.71, "work_function_eV": {"the_layer_alone": 6.43, "with_it": 6.43}, "wavenumbers_cm-1": "185 413 592", "to_the_nearest_spectators_Å": ["O1–O(l) 2.98", "O1–C(l) 3.12", "O1–C(l) 3.68"], "structure_Å": "O1 0.00 0.00 1.34; Ir(s) -1.18 0.67 -0.02; Ir(s) 0.89 -1.02 -0.02; O(l) 1.82 2.24 2.09; C(l) -1.97 -2.41 1.12; C(l) 2.93 -2.18 1.78"}, "run_times": ["a search for a fragment's layers with the learned potential PET-MAD (116 atoms): 2,679 s on 16 vCPUs (AMD EPYC).", "anneals by molecular dynamics, and relaxations with a learned potential, and not DFT (92 atoms): 145 s on one shared H100.", "relaxations with a learned potential, and not DFT, 2 runs (92 to 93 atoms): 1 to 2 s each on one shared H100.", "rev-vdW-DF2 relaxation of a slab in our DFT code, 9 runs (92 to 93 atoms): 102 to 552 s each on 16 vCPUs (AMD EPYC, Intel Xeon).", "rev-vdW-DF2 single point on a slab in our DFT code, with a search for lower electronic states, 4 runs (92 to 93 atoms): 45 to 540 s each on 16 vCPUs (AMD EPYC, Intel Xeon).", "a search for a fragment's poses with the learned potential PET-MAD (73 atoms): 37 s on 16 vCPUs (AMD EPYC).", "a search for a fragment's poses among spectators with the learned potential PET-MAD (93 atoms): 341 s on 16 vCPUs (Intel Xeon).", "r²SCAN+rVV10 single point on a slab in our DFT code, with a search for lower electronic states, 2 runs (92 to 93 atoms): 243 to 343 s each on 16 vCPUs (AMD EPYC, Intel Xeon).", "optB88-vdW single point on a slab in our DFT code, with a search for lower electronic states, 2 runs (92 to 93 atoms): 60 to 72 s each on 16 vCPUs (AMD EPYC).", "RPBE single point on a slab in our DFT code, with a search for lower electronic states, 2 runs (92 to 93 atoms): 43 to 74 s each on 16 vCPUs (AMD EPYC).", "rev-vdW-DF2 force constants of an adsorbate by finite differences in our DFT code (93 atoms): 227 s on 16 vCPUs (Intel Xeon)."]}